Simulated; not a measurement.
{"formula": "MgInGaSe4", "space_group": "I-4", "property": "band gap under pressure", "method": {"name": "r²SCAN+rVV10, from cells of slightly less and more volume with the shape and atoms relaxed, at 0 K", "program": "dft", "known_error": "In our tests of r²SCAN on nine mostly stiff crystals without moments, the gap's dE/d ln V was on average 1.0 eV from the measured one and its dE/dP 7 meV per GPa, though a soft crystal's error per GPa can be many times that."}, "notes": ["The remaining notes are on the crystal's structure and ground state.", "The gap in r²SCAN+rVV10 is typically 20 to 30% too narrow, by our tests."], "structure": {"cell": {"a": 5.873, "c": 10.936}, "sites": [["Mg", "2a", 0, 0, 0], ["In", "2b", 0, 0, 0.5], ["Ga", "2c", 0, 0.5, 0.25], ["Se", "8g", 0.2461, 0.2509, 0.8594]], "relaxed_in": "r²SCAN+rVV10", "starting_structure": "a calculated one from the Alexandria database"}, "values": {"gap_slope_with_pressure_meV_per_GPa": 51.2, "gap_slope_with_log_volume_eV": -1.81, "least_direct_gap_slope_with_log_volume_eV": -1.81, "hydrostatic_bulk_modulus_GPa": 35.3}, "ground_state": {"method": "r²SCAN+rVV10", "program": "dft", "energy_above_hull_meV_per_atom": 7, "band_gap_eV": 2.22, "magnetic_order": "none"}, "notes_on_the_results": {"notes": ["With 2% less and more volume (steps of 0.02 in ln V), and the shape and atoms relaxed, the pressure changes by +0.74 and −0.68 GPa, which is a bulk modulus of 35.3 GPa. Each 1% of volume changes a by 0.41% and c by 0.18%.", "The r²SCAN+rVV10 gap changes by +34 meV when squeezed and by −38 meV when stretched, so dE/d ln V is −1.81 eV and dE/dP is 51.2 meV per GPa.", "The gap stays direct, so the least direct gap has nearly the same slope."]}, "run_times": {"this_property": ["r²SCAN+rVV10 relaxation in a fixed cell, 5 runs (7 atoms, 200 k-points): from 8 s (1 step) to 14 s (3 steps) on 16 vCPUs (AMD EPYC), summing to 54 s.", "r²SCAN+rVV10 single point with band energies, 3 runs (7 atoms, 4×4×4 k-mesh, bands at 44 k-points): 14 to 15 s each on 4 vCPUs (AMD EPYC), summing to 43 s.", "Together these used 17 vCPU-minutes."]}}